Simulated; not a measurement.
{"formula": "CuGaAl", "space_group": "F-43m", "property": "orbital make-up of the electronic states", "method": {"name": "r²SCAN, with Löwdin's projections of the states", "program": "our DFT code", "known_error": "In our tests on 61 crystals, our DFT code and VASP agreed within 0.05 eV on a centre and 1 point on a share nine times in ten, but another choice of orbitals often changes a share by 10 to 60% of itself, and typically moves a centre by 0.1 eV, or by 0.3 for an early metal's d and 0.7 for a metal's p."}, "notes": ["Our DFT code projects the states on free atoms' orbitals, made orthogonal by Löwdin's method, and our own script averages over energy, so counts and shares are approximate.", "A shell's centre is the mean energy of the middle 80% of its filled states, over all its element's atoms, and its marks are the means around their 10% and 90% points. Its count includes its share of the bonds, so a formally empty shell has one too.", "Energies are from the Fermi level, and states are counted down to −12 eV, or −17 for Ga 4s, Ga 4p and Al 3p. A shell may have gaps between its marks, so its centre is a mean and needn't be a level. Weight in a distant band can pull a mark far out, and the centre too.", "Densities of states are of both spins, and are converged to about 5%, except beside narrow peaks and in dips. Those at the Fermi level are averaged over about 0.1 eV, so beside a steep edge they take in its tail.", "The rest of the states lies in shells that aren't named, such as most elements' outer s, or in no orbital, as between the atoms. Most metals' empty p shells aren't projected on, so their neighbours' counts and shares take in part of that weight."], "values": {"filled_shells": {"Cu 3d": {"electrons_per_atom": 9.7, "centre_eV": -4.24, "lower_mark_eV": -5.1, "upper_mark_eV": -3.4}, "Ga 4s": {"electrons_per_atom": 1.1, "centre_eV": -6.71, "lower_mark_eV": -9.7, "upper_mark_eV": -1.9}, "Ga 4p": {"electrons_per_atom": 2.4, "centre_eV": -3.53, "lower_mark_eV": -7.6, "upper_mark_eV": -0.7}, "Al 3p": {"electrons_per_atom": 2.1, "centre_eV": -3.98, "lower_mark_eV": -8.7, "upper_mark_eV": -0.8}}, "states_at_the_fermi_level_per_eV_per_atom": 0.25, "mean_states_per_eV_per_atom_in_ranges_from_the_fermi_level": {"−1.5 to 0 eV": 0.32, "−0.3 to 0 eV": 0.27, "0 to 0.3 eV": 0.25, "0 to 1.5 eV": 0.24}, "shares_at_the_fermi_level_percent": {"Ga 4p": 43, "Al 3p": 31, "Cu 3d": 7, "Ga 4s": 5, "the rest": 14}, "states_at_the_fermi_level_per_eV_per_atom_of_its_element": {"Cu 3d": 0.053, "Ga 4s": 0.039, "Ga 4p": 0.33, "Al 3p": 0.24}}, "structure": {"cell": {"a": 5.718}, "sites": [["Cu", "4a", 0, 0, 0], ["Ga", "4c", 0.25, 0.25, 0.25], ["Al", "4d", 0.75, 0.75, 0.75]], "relaxed_in": "r²SCAN", "starting_structure": "a calculated one from the Alexandria database"}, "ground_state": {"method": "r²SCAN", "program": "our DFT code", "energy_above_hull_meV_per_atom": 0, "magnetic_order": "none"}, "notes_on_the_results": {"notes": ["Within 1.5 eV of the Fermi level the density of states, per eV and atom and averaged over about 0.1 eV, is highest (0.38) at the lower end of that range. Within 1.5 eV of the Fermi level it is lowest (0.22) at +1.05 eV."]}, "run_times": {"this_property": ["Our DFT code, r²SCAN single point with density of states (3 atoms, 11×11×11 k-mesh, 20×20×20 k-mesh for the density of states): 12 s on 4 vCPUs (AMD EPYC)."]}}